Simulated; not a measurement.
{"formula": "Zr4AuIn3", "space_group": "P4/mmm", "property": "relaxed structure and formation energy", "method": {"name": "r²SCAN", "program": "our DFT code", "known_error": "On alloys and other crystals with few anions or none in our tests, it missed measured formation enthalpies by 0.05 eV per atom and volumes by 1.5% on average. Its competing phases and elements may have used any of our builds. Put on one zero, their energies agreed within 0.13 meV per atom in nine of ten, but about one magnetic run in fifty ended in another state."}, "notes": ["A learned potential took the relaxation's first steps, and DFT finished it. No distortion of lower symmetry was looked for, except any that an order of spins or orbitals brings, so the crystal may be unstable against one.", "The values with spin–orbit coupling rest on a further run, with no atom moved. All the others leave it out. In our tests on six compounds, our DFT code and VASP differed by 0.01 eV per atom on average in the coupling's effect on the formation energy.", "The hull is built from a list of measured and predicted phases of these elements, in the same method. Most of those were relaxed by a learned potential and then loosely by DFT, which in a few left the potential's cell as it was.", "In our tests the cohesive energies of 22 transition metals missed by 0.4 eV per atom on average, and a compound carries its elements' errors in proportion.", "The states at the Fermi level are averaged over about 0.1 eV.", "A label such as Zr1 counts that element's sites, in the structure's order.", "The formation energy is relative to ω-Zr (lower in r²SCAN than its usual form), fcc Au and tetragonal In.", "Our list of phases has no other structure of this formula, so none was compared."], "structure": {"cell": {"a": 3.141, "c": 17.275}, "sites": [["Zr", "2g", 0, 0, 0.1144], ["Zr", "2g", 0, 0, 0.3712], ["Au", "1c", 0.5, 0.5, 0], ["In", "1d", 0.5, 0.5, 0.5], ["In", "2h", 0.5, 0.5, 0.2428]], "relaxed_in": "r²SCAN", "before_relaxation": {"source": "a calculated one from the Alexandria database", "space_group": "P4/mmm", "cell": {"a": 3.151, "c": 17.355}, "sites": [["Zr", "2g", 0, 0, 0.1154], ["Zr", "2g", 0, 0, 0.3715], ["Au", "1c", 0.5, 0.5, 0], ["In", "1d", 0.5, 0.5, 0.5], ["In", "2h", 0.5, 0.5, 0.2433]]}}, "values": {"formation_energy_eV_per_atom": -0.467, "energy_above_hull_meV_per_atom": 9, "cohesive_energy_eV_per_atom": 4.64, "band_gap_eV": 0.0, "states_at_fermi_level_per_eV_per_atom": 0.57, "unenhanced_sommerfeld_coefficient_mJ_per_K2_per_mol_of_atoms": 1.33, "density_g_per_cm3": 8.83, "volume_Å3_per_atom": 21.3, "magnetic_order": "none", "formation_energy_with_spin_orbit_eV_per_atom": -0.48, "band_gap_with_spin_orbit_eV": 0.0, "states_at_fermi_level_with_spin_orbit_per_eV_per_atom": 0.57, "dimensions_of_bonding": 3, "is_polar": false, "nearest_neighbours_Å": {"Zr–Au": 2.97, "In–In": 3.14, "Zr–In": 3.14}, "neighbours": {"Zr1": "4 Au at 2.97 Å, 4 In at 3.14 Å and 4 Zr at 3.14 Å [cuboctahedron]", "Zr2": "8 In at 3.14 Å and 4 Zr at 3.14 Å [cuboctahedron]", "Au": "8 Zr at 2.97 Å and 4 Au at 3.14 Å [cuboctahedron]", "In1": "4 In at 3.14 Å and 8 Zr at 3.14 Å [cuboctahedron]", "In2": "8 Zr at 3.14 Å and 4 In at 3.14 Å [cuboctahedron]"}, "lowest_mixture_of_other_formulas": [{"formula": "ZrIn", "space_group": "P4/mmm", "share_of_atoms": 0.438, "formation_energy_eV_per_atom": -0.434, "structure_is_from": "the Materials Project"}, {"formula": "Zr2Au2In", "space_group": "P4_2/mnm", "share_of_atoms": 0.312, "formation_energy_eV_per_atom": -0.615, "structure_is_from": "the Materials Project"}, {"formula": "Zr5In3", "space_group": "I4/mcm", "share_of_atoms": 0.25, "formation_energy_eV_per_atom": -0.375, "structure_is_by_analogy": true}], "energy_above_that_mixture_meV_per_atom": 9}, "notes_on_the_results": {"notes": ["The relaxed crystal is itself among the listed phases, one from Alexandria.", "No lower state came from starting with parallel or opposed spins."]}, "run_times": {"relaxation_and_ground_state": ["The learned potential PET-MAD, first guess at the structure, which DFT may not use (8 atoms): 11 s on 4 vCPUs (AMD EPYC).", "Our DFT code, r²SCAN single point, 12 runs: from 6 s (8 atoms, 256 k-points, light settings) to 23 s (16 atoms, 128 k-points, spin-polarised, light settings) on 4 vCPUs, summing to 2.8 min.", "Our DFT code, r²SCAN single point (16 atoms, 100 k-points, spin-polarised, light settings): 11 s on 16 vCPUs (AMD EPYC).", "Our DFT code, r²SCAN relaxation (8 atoms, 288 k-points, 5 steps): 12 s on 4 vCPUs (Intel Xeon 6975P-C).", "Our DFT code, r²SCAN single point with band energies (8 atoms, 324 k-points, bands at 162 k-points): 29 s on 4 vCPUs (Intel Xeon Platinum 8259CL).", "Our DFT code, r²SCAN single point with density of states (8 atoms, 100 k-points, 800-point k-mesh for the density of states): 8 s on 4 vCPUs (Intel Xeon 6975P-C).", "Our DFT code, r²SCAN+SOC single point with density of states (8 atoms, 100 k-points, 800-point k-mesh for the density of states): 42 s on 4 vCPUs (Intel Xeon 6975P-C).", "Together these used 21 vCPU-minutes."]}}